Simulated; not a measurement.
{"formula": "NiC8H12S4", "space_group": "P-1", "property": "refractive index and optical absorption", "method": {"name": "r²SCAN+rVV10 by independent particles, moved to HSE06's gap, without excitons, local fields, phonons or spin–orbit coupling", "program": "dft", "known_error": "In our tests on three crystals of molecules or rare-gas atoms the refractive index was 6 to 9% too high, partly because their relaxed cells are denser than the measured ones."}, "notes": ["The onsets rest on HSE06's gap, which is too narrow in such crystals, and leave out excitons, which lower a real edge and so take back much of that error, or reverse it. In our two tests, that gap lay 0.3 and 0.4 eV above the measured edge of absorption."], "caution": "Some of these results are doubtful; see the notes after them.", "values": {"refractive_index_at_long_wavelengths": 2.66, "electronic_permittivity": 7.85, "refractive_index_at_589_nm": 1.47, "refractive_index_at_589_nm_by_polarisation": {"at 32° from c": 0.28, "at 60° from b": 1.62, "at 17° from a": 2.51}, "birefringence_at_long_wavelengths": 2.039, "birefringence_at_589_nm": 2.237, "abbe_number": null, "onset_of_direct_absorption_at_1_per_μm_eV": 0.65, "onset_above_band_gap_eV": 0.01, "onset_of_direct_absorption_at_10_per_μm_eV": 1.01, "direct_absorption_at_589_nm_per_μm": 4.9, "efficiency_of_an_ideal_solar_cell_0.5_μm_thick_by_direct_absorption_percent": 19.8}, "structure": {"cell": {"a": 6.93, "b": 7.078, "c": 7.271, "alpha": 115.79, "beta": 117.19, "gamma": 93}, "sites": [["Ni", "1a", 0, 0, 0], ["C", "2i", 0.108, 0.2447, 0.7846], ["C", "2i", 0.1121, 0.7536, 0.2725], ["C", "2i", 0.2315, 0.3469, 0.7113], ["C", "2i", 0.2371, 0.647, 0.408], ["H", "2i", 0.1336, 0.2718, 0.5146], ["H", "2i", 0.1375, 0.4735, 0.3136], ["H", "2i", 0.2526, 0.524, 0.7914], ["H", "2i", 0.2632, 0.7297, 0.5884], ["H", "2i", 0.3995, 0.3248, 0.767], ["H", "2i", 0.4038, 0.6539, 0.429], ["S", "2i", 0.2403, 0.1227, 0.9431], ["S", "2i", 0.2418, 0.8786, 0.1864]], "relaxed_in": "r²SCAN+rVV10", "starting_structure": "a measured one from the Crystallography Open Database"}, "ground_state": {"method": "r²SCAN+rVV10", "program": "dft", "energy_above_hull_meV_per_atom": 99, "magnetic_order": "none"}, "notes_on_the_results": {"notes": ["Every transition is moved up by 0.18 eV, which makes the least direct gap 0.64 eV, as in HSE06. That is also its band gap.", "The transition across r²SCAN+rVV10's least direct gap, at Γ, is weak: its Kane energy 2|p|²/m is 0.53 eV, as a mean over polarisations. The first transition at that point whose mean Kane energy is 1 eV or more lies 3.04 eV higher.", "Some polarisation reaches 1 per μm at 0.64 eV, and at 1.58 eV all of them do, a spread of 0.94 eV. The first polarisation lies at 32° from c and the last at 26° from a, 88° apart.", "Up to 8 eV, the mean ε₂, smoothed by 0.1 eV, has 5 peaks, of which the lowest in energy and the most prominent are 9.1 at 1.2 eV, 2.5 at 2.8 eV, 6.0 at 4.4 eV and 2.6 at 5.9 eV.", "Light of 589 nm lies above the direct gap, so the index there is the real part of a complex one, which we haven't tested and which can change fast with the wavelength. The mean index rises by 0.6091 from 656 to 486 nm, for an Abbe number of 0.8, which doesn't count, since the crystal absorbs at or near those wavelengths.", "The mean indices, the absorption, its onsets and the efficiency are from n and k averaged over the three principal polarisations, whose permittivities are the eigenvalues of the complex tensor. The electronic permittivity is the mean of those eigenvalues in the static limit, and so needn't be the mean index squared. At 589 nm the three polarisations have indices of 0.28, 1.62 and 2.51, and coefficients 4πk/λ of 14, 0.35 and 0.08 per μm. The onsets that are given for single polarisations are for linear ones, which needn't be these. Where the polarisations differ much, a real film or powder can be far from their mean, depending on its grains' size and orientation. Strong transitions at lower photon energies push at least one polarisation's ε₁ near or below zero there. Local fields and those transitions' lifetimes would move and weaken that resonance, so the values at this wavelength are only rough.", "Sunlight (AM1.5G) offers 61.1 mA/cm² above the band gap of 0.64 eV, of which a film 500 nm thick on a mirror, with no reflection at its front, absorbs 58.7. With only the radiative loss of a perfect absorber with that gap, a film's efficiency would be 19.8%.", "The remaining notes are on the crystal's structure and ground state.", "Its volume ends 6% smaller than in the measured structure from which it began. The calculation leaves out thermal and zero-point expansion.", "In r²SCAN+rVV10, a gap as narrow as this crystal's is often half the real one, or less."]}, "run_times": {"this_property": ["HSE06 single point, 2 runs (25 atoms, 4×4×4 k-mesh): 16 to 19 s each on 32 vCPUs (AMD EPYC).", "r²SCAN+rVV10 single point with independent-particle optics (25 atoms, 5×5×5 k-mesh, 112 bands, k·p interpolation between the k-points): 27 s on 16 vCPUs (AMD EPYC).", "r²SCAN+rVV10 single point with independent-particle optics (25 atoms, 5×5×5 k-mesh, 1 k-point for the optics, 34 empty bands): 21 s on 16 vCPUs (AMD EPYC).", "Together these used 31 vCPU-minutes."]}}